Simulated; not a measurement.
{"defect": "interstitial C", "place": "0.9 Å into the amorphous SiO₂ from interface 1, the Si face, (0001), of 4H-SiC under SiO₂", "stack": "SiO₂ on the polar faces of 4H-SiC (model 3)", "series": ["interstitial C in a stack of SiO₂ on the polar faces of 4H-SiC (model 3), by its depth at interface 1, the Si face, (0001), of 4H-SiC under SiO₂"], "model": "The clean cell has 280 atoms and is 11.1 × 11.1 Å in the plane. It repeats 15 Å of 4H-SiC and 12 Å of amorphous SiO₂, with no vacuum. In the plane the 4H-SiC has r²SCAN's lattice constant (a = 3.078 Å). The film is one small, fully bonded network of about 2.2 g/cm³, which stands in for the glass. Interface 1 has 11 Si–O bonds to the film, with one C adatom on a hollow between three Si (the H3 site). Interface 2 has six C–Si and three C–O bonds to the film. The cell is one of 48 networks that were annealed by switching bonds under a model of springs, with eight H atoms on chosen sorts of site. The learned potential PET-MAD relaxed the lowest, and r²SCAN chose among eight for a low energy, a clean gap, a small field in the channel and a usual density. The cell was aged until 47 anneals and pushes with PET-MAD proposed nothing that r²SCAN put 0.01 eV lower. r²SCAN then relaxed its atoms and its period. A real interface has many local structures, and this is only one.", "method": "Plane-wave PAW DFT in our DFT code, with waves that fade out about a cutoff of 510 eV and end at 561, the one k-point (¼, ¼, ¼) and 0.01 eV of Gaussian smearing. The meta-GGA r²SCAN and the screened hybrid HSE06 each relaxed all the atoms, at a fixed lattice. The learned potential PET-MAD, which knows no charge, relaxed 76 starts near this site and proposed 21 forms. Rough neutral single points, and then the relaxed states' orbitals, suggested which charges could be stable with the Fermi level between about -1.6 and 4.7 eV on HSE06's scale below. No charge past ±4 was tried, nor past ±2 in a cell that differs from the clean one only by an O atom or an added H. r²SCAN relaxed the likeliest forms, and some that were built by rule, with the charge +4, +3, +2, +1, 0, −1 or −2. In each charge that it held, it also relaxed any new form among the lowest two that another learned potential found from those forms and 32 or more distortions. That search had two rounds, whose starts and forms are counted together, repeats included. The second had more and other distortions, and handed up to twice as many forms to r²SCAN. In the end each charge's Gaussian was moved across the layers from the defect's centre, by its fitted dipole over that charge and by 4 Å at most. The dipole was fitted again there, and that correction is the one used unless it gave a lower energy. The forms were then ranked again. HSE06 relaxed the lowest of them and further starts, with the charge +2, +1, 0, −1 or −2. Each charge's lowest state was then solved again, in every functional, with a free spin and a search for lower electronic states. A charge counts only if it stays at the defect. Its periodic images are removed by this study's own solution of Komsa and Pasquarello's model, with a Gaussian charge and a fitted dipole between layers of calculated permittivity, lined up at the far atoms. As a check, HSE06 relaxed each state again in a cell of twice the area, without that search. A layer's band edges are calculated apart, in the same functional on a k-mesh, and lined up by the potential at its inner atoms. They are the bulk material's, and lack a thin layer's confinement, though a monolayer's are those of the lone sheet. A crystal's have r²SCAN's shift from spin–orbit coupling, which nothing else has, and a glass's lie in the tails of its bands. No energy has vibrations or temperature.", "known_errors": "Against 10 measured levels of dangling bonds at Si and SiC under SiO₂, HSE06 was 0.58 eV off on average (28% of the gap). That failed our check, as it did no better between like cases than predicting no change. On Si its +1/0 levels were on average 0.31 eV too low (28%), and its 0/−1 levels 0.13 eV too high (12%). On SiC those of a C adatom over a second-layer C, which may not be the measured centre, were 2.01 eV too high (62%). On the hollow site, which was tried afterwards, its +1/0 level was 0.43 eV too low (13%), and its 0/−1 level 0.92 eV too high (28%). Against 46 measured levels of main-group defects in bulk crystals, placed in the middle of such stacks' channels, HSE06 gave a value for 43, and was 0.13 eV off on average (7% of the gap). That missed our marks, but beat predicting no change between like cases. Against 24 measured levels of transition metals placed likewise, HSE06 was 0.18 eV off on average (13% of the gap). That passed our check. Against 9 measured levels in insulators, which are less surely assigned, HSE06 gave a value for 7, and was 0.54 eV off on average (8% of the insulator's calculated gap), mostly too low. That missed our marks, but beat predicting no change between like cases. Against 36 measured valence offsets at insulators, HSE06 was 0.73 eV off on average (36% of their size), mostly too low. That missed our marks, but beat predicting no change between like cases. HSE06's isotropic hyperfine couplings were a median of 22% from 9 measured ones. That missed our marks, but beat predicting no change between like cases. This stack's HSE06 barrier for holes from 4H-SiC into amorphous SiO₂, at its (0001) face, is 0.30 eV (11%) under the median of 4 laboratories' measurements, which span 1.1 eV. This stack's HSE06 barrier for electrons from the valence edge of 4H-SiC into amorphous SiO₂, at its (0001) face, is 1.05 eV (18%) under one laboratory's measurement. A 4×4 k-mesh moved r²SCAN's formation energies of seven defects by up to 0.03 eV (about 1%) in a stack on Si that is 12 Å wide, and a Si vacancy's by 0.18 eV (about 5%) in one of 11 Å. The search for forms had one round unless the method says two, and it can miss a lower one, above all in a glass. After one round, a harder search put some charge over 0.1 eV lower in r²SCAN in 18 of 70 random defects, by 0.55 eV on average (19% of those formation energies) and up to 1.3. After two, a third round did so in 8 of 50 others, by 0.47 eV on average (23% of those formation energies) and up to 1.0. A state with fewer than two unpaired electrons had our DFT code's light search for lower electronic states, and its standard one lowered none of 180 such states. In 139 defects, VASP's r²SCAN levels on the same structures differed by 0.02 eV on average (0.8% of the first layer's HSE06 gap).", "notes": ["In charge −1 the atoms ended in different forms in HSE06 and r²SCAN, so part of their difference is one of structure.", "In HSE06's charge +2, +1, 0, −1 and −2 one of the stack's own H atoms has left its bond (C181–H182), which makes another defect. Its energy and levels include that reaction.", "In HSE06's charge 0 the added atom has pushed one of the stack's own over 2 Å away. The place given is the added atom's, and the trap may lie several Å from it.", "The defect may have further levels in its own layer's wider gap, since a charge whose orbital lies in the bands of 4H-SiC can't be kept on it here.", "At a level outside the gap of 4H-SiC, one of the two charges would in time give its carrier to those bands. It stays at the defect here, since this thin cell's gap is wider or its own atoms hold it."], "conventions": "Edges, levels and orbitals count from each functional's own valence edge of 4H-SiC, where that layer comes nearest to the defect. A formation energy has the Fermi level there, and exchanges atoms with graphite. A solid element has its r²SCAN structure, a dense k-mesh, and no spin unless it's Cr, Mn, Fe, Co or Ni. Atoms keep their numbers in the clean stack. The near atoms' places count from the defect's centre, with z across the layers. Each is at its periodic image nearest that, so a bond may cross the cell's edge. An IAO charge is an atom's charge in our DFT code's intrinsic atomic orbitals. A distortion includes any shift of whole layers against each other, which so small a cell can exaggerate.", "band_edges_eV": {"HSE06": {"4H-SiC": {"valence": 0.0, "conduction": 3.13}, "amorphous SiO₂": {"valence": -2.55, "conduction": 4.92}}, "HISS": {"4H-SiC": {"valence": 0.0, "conduction": 3.67}, "amorphous SiO₂": {"valence": -2.92, "conduction": 5.63}}, "TASK": {"4H-SiC": {"valence": 0.0, "conduction": 2.96}, "amorphous SiO₂": {"valence": -2.34, "conduction": 6.15}}, "r²SCAN": {"4H-SiC": {"valence": 0.0, "conduction": 2.6}, "amorphous SiO₂": {"valence": -2.11, "conduction": 4.25}}, "G₀W₀ from HSE06, in the bulk crystal, on HSE06's scale, with no like correction to the defect's levels": {"known_error": "G₀W₀'s edges aren't shown to be better than the hybrids'. It has no vertex terms or vibrations, its gap of Si is 1.41 eV, or 26% over the 1.12 measured at room temperature, and a start from r²SCAN made seven crystals' gaps 6 to 15% narrower.", "4H-SiC": {"valence": -0.68, "conduction": 3.01}}}, "lowest held charges as the Fermi level rises through the gap of 4H-SiC": {"HSE06": ["+2", "+1", "0"], "HISS": ["+2", "+1", "0"], "TASK": ["+1", "0"], "r²SCAN": ["+1", "0"]}, "charge_transition_levels": [{"charges": "+2/+1", "eV": {"HSE06": 0.32, "HISS": 0.48, "TASK": -0.05, "r²SCAN": -0.12}, "against 4H-SiC": {"in the gap": ["HSE06", "HISS"], "under the valence edge": ["TASK", "r²SCAN"]}, "in_HSE06": {"both_charges_can_be_the_lowest": true, "mass_weighted_distortion_angstrom_root_u": 1.8, "from the edges of 4H-SiC, eV": {"over_valence": 0.32, "under_conduction": 2.81}, "from the edges of amorphous SiO₂, eV": {"over_valence": 2.87, "under_conduction": 4.6}, "at the fixed atoms of charge +2": {"vertical_level_eV": 1.48, "relaxation_energy_eV": 1.16}, "eV in a cell of twice the area": 0.31}}, {"charges": "+1/0", "eV": {"HSE06": 0.94, "HISS": 1.29, "TASK": 0.29, "r²SCAN": 0.52}, "against 4H-SiC": {"in the gap": ["HSE06", "HISS", "TASK", "r²SCAN"]}, "in_HSE06": {"both_charges_can_be_the_lowest": true, "mass_weighted_distortion_angstrom_root_u": 3.4, "note": "The two charges differ in their bonds, so the distortion and any relaxation energy include that rebonding, which may have a barrier.", "from the edges of 4H-SiC, eV": {"over_valence": 0.94, "under_conduction": 2.19}, "from the edges of amorphous SiO₂, eV": {"over_valence": 3.49, "under_conduction": 3.98}, "at the fixed atoms of charge +1": {"vertical_level_eV": 2.33, "relaxation_energy_eV": 1.38}, "eV in a cell of twice the area": 0.95}}, {"charges": "0/−1", "eV": {"HSE06": 3.47, "HISS": 3.94, "TASK": 3.52, "r²SCAN": 2.93}, "against 4H-SiC": {"over the conduction edge": ["HSE06", "HISS", "TASK", "r²SCAN"]}, "in_HSE06": {"both_charges_can_be_the_lowest": true, "mass_weighted_distortion_angstrom_root_u": 5.3, "note": "The two charges differ in their bonds, so the distortion and any relaxation energy include that rebonding, which may have a barrier.", "from the edges of 4H-SiC, eV": {"over_valence": 3.47, "under_conduction": -0.34}, "from the edges of amorphous SiO₂, eV": {"over_valence": 6.02, "under_conduction": 1.45}, "at the fixed atoms of charge −1": {"vertical_level_eV": 2.16, "relaxation_energy_eV": 1.31}, "eV in a cell of twice the area": 3.46}}, {"charges": "−1/−2", "eV": {"HSE06": 3.86, "HISS": 4.48, "TASK": 3.54, "r²SCAN": 3.34}, "against 4H-SiC": {"over the conduction edge": ["HSE06", "HISS", "TASK", "r²SCAN"]}, "in_HSE06": {"both_charges_can_be_the_lowest": true, "mass_weighted_distortion_angstrom_root_u": 1.4, "from the edges of 4H-SiC, eV": {"over_valence": 3.86, "under_conduction": -0.72}, "from the edges of amorphous SiO₂, eV": {"over_valence": 6.41, "under_conduction": 1.07}, "at the fixed atoms of charge −2": {"vertical_level_eV": 3.42, "relaxation_energy_eV": 0.44}, "eV in a cell of twice the area": 3.82}}], "U = E(q+1) + E(q−1) − 2E(q), in eV, by q": {"+1": {"HSE06": 0.62, "HISS": 0.81, "TASK": 0.35, "r²SCAN": 0.64}, "0": {"HSE06": 2.53, "HISS": 2.65, "TASK": 3.23, "r²SCAN": 2.41}, "−1": {"HSE06": 0.38, "HISS": 0.54, "TASK": 0.02, "r²SCAN": 0.42}}, "charge_states": [{"charge": "+2", "formation_energy_eV": {"HSE06": 0.07, "HISS": -0.56, "r²SCAN": 0.75}, "in_HSE06": {"net_spin_moment_mu_B": 0, "atoms": [{"atom": "C281", "bonds_angstrom": {"H182": 1.07, "C181": 1.242, "Si175": 2.125}, "bond_angles_degrees": [89.8, 116.8, 153.4], "iao_charge": -0.29}, {"atom": "Si175", "bonds_angstrom": {"C157": 1.838, "C160": 1.859, "C159": 1.859, "C281": 2.125}, "bond_angles_degrees": [95.2, 99.3, 109.2, 111.5, 115.2, 125.9], "iao_charge": 1.18, "iao_charge_in_the_clean_stack": 1.03}, {"atom": "C181", "bonds_angstrom": {"C281": 1.242, "Si170": 1.901}, "bond_angles_degrees": [142.5], "iao_charge": -0.1, "iao_charge_in_the_clean_stack": -0.82}, {"atom": "Si176", "bonds_angstrom": {"C163": 1.793, "C160": 1.802, "C158": 1.804}, "bond_angles_degrees": [116.4, 116.7, 120.0], "iao_charge": 1.23, "iao_charge_in_the_clean_stack": 1.03}, {"atom": "H182", "bonds_angstrom": {"C281": 1.07}, "iao_charge": 0.26, "iao_charge_in_the_clean_stack": 0.21}], "new_bonds_angstrom": {"Si175–C281": 2.13, "C181–C281": 1.24, "H182–C281": 1.07}, "broken_bonds_angstrom": {"Si175–C181": 2.46, "Si176–C181": 3.09, "C181–H182": 2.25}, "largest_move_of_a_host_atom_angstrom": {"within 5 Å": 1.52, "beyond": 0.12}, "localised_orbitals": [{"eV": 1.13, "spin": "both", "filling": 0.0, "share_on_the_near_atoms": 0.83, "largest_shares": {"C181": 0.36, "Si175": 0.16, "C281": 0.07}}, {"eV": 1.61, "spin": "both", "filling": 0.0, "share_on_the_near_atoms": 0.57, "largest_shares": {"Si176": 0.36, "C181": 0.06, "C163": 0.06}}], "included_correction_for_periodic_images_eV": 0.4, "near_atoms_angstrom": {"C281": [0.15, 0.16, 0.22], "C181": [-1.03, 0.26, -0.15], "H182": [0.93, 0.24, 0.95], "Si175": [0.72, -0.41, -1.75], "C157": [-0.92, -0.96, -2.38], "Si170": [-2.12, 0.29, -1.71], "O277": [0.32, -1.87, 1.99], "O278": [-1.17, -2.52, -0.1], "C160": [1.24, 1.3, -2.27], "Si203": [-0.06, -3.04, 0.96], "Si176": [-0.04, 2.54, -2.0], "O271": [2.61, 1.93, 0.04], "C159": [2.0, -1.68, -2.19], "Si169": [-1.31, -2.67, -1.72], "O275": [-0.55, 0.15, 3.44], "C158": [-1.74, 2.01, -2.32], "O221": [1.28, -3.4, 0.1], "C163": [0.43, 4.25, -2.25]}}, "change of HSE06's formation energy in a cell of twice the area, eV": -0.01, "higher_forms_without_the_electronic_search": {"HSE06": [{"eV_higher": 0.05, "net_spin_moment_mu_B": 0, "new_bonds_angstrom": {"C181–C281": 1.21, "H182–C281": 1.07}, "broken_bonds_angstrom": {"Si175–C181": 2.91, "Si176–C181": 3.0, "C181–H182": 2.27}}], "r²SCAN": [{"eV_higher": 0.04, "net_spin_moment_mu_B": 0, "new_bonds_angstrom": {"Si175–C281": 1.89, "C181–C281": 1.25}, "broken_bonds_angstrom": {"Si175–C181": 2.96, "Si176–C181": 3.32}}, {"eV_higher": 0.09, "net_spin_moment_mu_B": 0, "new_bonds_angstrom": {"Si175–C281": 2.08, "C181–C281": 1.25, "H182–C281": 1.09}, "broken_bonds_angstrom": {"Si170–C181": 3.12, "Si175–C181": 2.5, "C181–H182": 2.24}}, {"eV_higher": 1.22, "net_spin_moment_mu_B": 0, "new_bonds_angstrom": {"Si175–C281": 1.9, "C181–C281": 1.37, "O271–C281": 1.38}, "broken_bonds_angstrom": {"Si175–C181": 2.71, "Si176–C181": 2.7, "Si178–O271": 2.98}}]}}, {"charge": "+1", "formation_energy_eV": {"HSE06": 0.39, "HISS": -0.08, "r²SCAN": 0.63}, "in_HSE06": {"net_spin_moment_mu_B": 1, "atoms": [{"atom": "C281", "bonds_angstrom": {"H182": 1.082, "C181": 1.316, "Si175": 1.912}, "bond_angles_degrees": [108.5, 124.5, 126.4], "iao_charge": -0.42}, {"atom": "C181", "bonds_angstrom": {"C281": 1.316, "Si170": 1.857}, "bond_angles_degrees": [121.4], "iao_charge": -0.27, "iao_charge_in_the_clean_stack": -0.82}, {"atom": "Si175", "bonds_angstrom": {"C157": 1.864, "C160": 1.895, "C159": 1.899, "C281": 1.912}, "bond_angles_degrees": [98.1, 98.7, 106.1, 107.9, 111.7, 133.4], "iao_charge": 1.06, "iao_charge_in_the_clean_stack": 1.03}, {"atom": "Si176", "bonds_angstrom": {"C160": 1.8, "C158": 1.806, "C163": 1.81}, "bond_angles_degrees": [115.4, 117.4, 118.3], "iao_charge": 1.23, "iao_charge_in_the_clean_stack": 1.03}, {"atom": "H182", "bonds_angstrom": {"C281": 1.082}, "iao_charge": 0.2, "iao_charge_in_the_clean_stack": 0.21}], "new_bonds_angstrom": {"Si175–C281": 1.91, "C181–C281": 1.32, "H182–C281": 1.08}, "broken_bonds_angstrom": {"Si175–C181": 2.64, "Si176–C181": 3.11, "C181–H182": 2.13}, "largest_move_of_a_host_atom_angstrom": {"within 5 Å": 1.23, "beyond": 0.11}, "hirshfeld_spins": {"C181": 0.66}, "hyperfine_couplings_MHz": [{"atom": "C181", "isotope": "C-13", "isotropic": 269.8, "principal_values": [196.0, 214.8, 398.6]}, {"atom": "Si175", "isotope": "Si-29", "isotropic": -187.8, "principal_values": [-210.8, -176.9, -175.7]}, {"atom": "H182", "isotope": "H-1", "isotropic": 117.6, "principal_values": [111.8, 113.1, 128.0]}, {"atom": "Si170", "isotope": "Si-29", "isotropic": -45.1, "principal_values": [-63.1, -37.3, -35.0]}], "localised_orbitals": [{"eV": -0.27, "spin": "up", "filling": 1.0, "share_on_the_near_atoms": 0.9, "largest_shares": {"C181": 0.48, "Si175": 0.09, "C281": 0.08}}, {"eV": 2.12, "spin": "up", "filling": 0.0, "share_on_the_near_atoms": 0.59, "largest_shares": {"Si176": 0.41}}, {"eV": 2.13, "spin": "down", "filling": 0.0, "share_on_the_near_atoms": 0.59, "largest_shares": {"Si176": 0.41}}, {"eV": 2.71, "spin": "down", "filling": 0.0, "share_on_the_near_atoms": 0.8, "largest_shares": {"C181": 0.44, "Si175": 0.09}}], "included_correction_for_periodic_images_eV": 0.1, "near_atoms_angstrom": {"C281": [0.07, 0.13, 0.08], "H182": [0.67, 0.36, 0.95], "C181": [-1.22, 0.38, -0.02], "Si175": [0.72, -0.41, -1.64], "Si170": [-2.1, 0.28, -1.65], "C157": [-0.9, -0.95, -2.37], "O277": [0.32, -1.87, 1.99], "O278": [-1.18, -2.55, -0.11], "C160": [1.25, 1.29, -2.29], "Si203": [-0.06, -3.02, 0.95], "Si176": [-0.05, 2.5, -1.97], "O271": [2.62, 1.92, 0.03], "Si169": [-1.3, -2.65, -1.72], "C159": [2.01, -1.68, -2.2], "O275": [-0.57, 0.16, 3.45], "C158": [-1.75, 2.01, -2.32], "O221": [1.29, -3.39, 0.09], "C163": [0.42, 4.23, -2.24]}}, "change of HSE06's formation energy in a cell of twice the area, eV": -0.02, "higher_forms_without_the_electronic_search": {"r²SCAN": [{"eV_higher": 0.08, "net_spin_moment_mu_B": 1, "new_bonds_angstrom": {"Si175–C281": 1.92, "C181–C281": 1.32, "H182–C281": 1.08}, "broken_bonds_angstrom": {"Si170–C181": 3.14, "Si175–C181": 2.68, "C181–H182": 2.11}}, {"eV_higher": 0.72, "net_spin_moment_mu_B": 1, "new_bonds_angstrom": {"C181–C281": 1.22, "H182–C281": 1.07}, "broken_bonds_angstrom": {"Si175–C181": 3.04, "Si176–C181": 3.03, "C181–H182": 2.27}}]}}, {"charge": "0", "formation_energy_eV": {"HSE06": 1.33, "HISS": 1.21, "r²SCAN": 1.15}, "in_HSE06": {"net_spin_moment_mu_B": 0, "atoms": [{"atom": "C281", "bonds_angstrom": {"C181": 1.23, "Si175": 1.855}, "bond_angles_degrees": [114.9], "iao_charge": -0.33}, {"atom": "Si175", "bonds_angstrom": {"C281": 1.855, "C160": 1.872, "C157": 1.882, "C159": 1.895}, "bond_angles_degrees": [93.9, 102.0, 105.8, 109.8, 112.5, 131.7], "iao_charge": 1.1, "iao_charge_in_the_clean_stack": 1.03}, {"atom": "C181", "bonds_angstrom": {"C281": 1.23, "Si170": 1.853}, "bond_angles_degrees": [118.6], "iao_charge": -0.3, "iao_charge_in_the_clean_stack": -0.82}, {"atom": "Si176", "bonds_angstrom": {"H182": 1.468, "C163": 1.879, "C160": 1.88, "C158": 1.889}, "bond_angles_degrees": [105.3, 107.6, 108.6, 110.9, 112.0, 112.5], "iao_charge": 0.93, "iao_charge_in_the_clean_stack": 1.03}, {"atom": "H182", "bonds_angstrom": {"Si176": 1.468}, "iao_charge": -0.1, "iao_charge_in_the_clean_stack": 0.21}], "new_bonds_angstrom": {"Si175–C281": 1.86, "Si176–H182": 1.47, "C181–C281": 1.23}, "broken_bonds_angstrom": {"Si175–C181": 2.62, "Si176–C181": 3.06, "C181–H182": 2.71}, "largest_move_of_a_host_atom_angstrom": {"within 5 Å": 2.13, "beyond": 0.09}, "included_correction_for_periodic_images_eV": 0.0, "near_atoms_angstrom": {"C281": [0.0, 0.0, 0.0], "C181": [-1.21, 0.24, -0.01], "Si175": [0.73, -0.39, -1.66], "Si170": [-2.09, 0.3, -1.64], "H182": [0.0, 2.67, -0.18], "C157": [-0.91, -0.96, -2.39], "O277": [0.31, -1.88, 1.98], "O278": [-1.2, -2.6, -0.12], "C160": [1.24, 1.31, -2.27], "Si176": [-0.03, 2.55, -1.64], "Si203": [-0.06, -3.03, 0.94], "O271": [2.68, 1.91, 0.03], "C159": [2.01, -1.67, -2.2], "Si169": [-1.3, -2.65, -1.74], "C158": [-1.72, 2.01, -2.29], "O275": [-0.58, 0.16, 3.47], "O221": [1.29, -3.39, 0.09], "C163": [0.43, 4.25, -2.29]}}, "change of HSE06's formation energy in a cell of twice the area, eV": -0.01, "higher_forms_without_the_electronic_search": {"r²SCAN": [{"eV_higher": 0.66, "net_spin_moment_mu_B": 2, "new_bonds_angstrom": {"Si175–C281": 1.92, "C181–C281": 1.32, "H182–C281": 1.08}, "broken_bonds_angstrom": {"Si175–C181": 2.67, "Si176–C181": 3.05, "C181–H182": 2.13}}, {"eV_higher": 0.74, "net_spin_moment_mu_B": 2, "new_bonds_angstrom": {"Si175–C281": 1.93, "C181–C281": 1.32, "H182–C281": 1.08}, "broken_bonds_angstrom": {"Si170–C181": 3.07, "Si175–C181": 2.69, "C181–H182": 2.11}}, {"eV_higher": 0.82, "net_spin_moment_mu_B": 0, "new_bonds_angstrom": {"Si170–C281": 1.95, "Si175–C281": 2.01, "C181–C281": 1.35}, "broken_bonds_angstrom": {"Si170–C181": 2.84, "Si175–C181": 2.7}}, {"eV_higher": 0.95, "net_spin_moment_mu_B": 0, "new_bonds_angstrom": {"Si175–C281": 1.87, "C181–C281": 1.35, "H182–C281": 1.07}, "broken_bonds_angstrom": {"Si175–C181": 2.57, "C181–H182": 2.03}}, {"eV_higher": 1.0, "net_spin_moment_mu_B": 0, "new_bonds_angstrom": {"Si175–C281": 1.95, "Si176–C281": 2.04, "C181–C281": 1.35}, "broken_bonds_angstrom": {"Si175–C181": 2.82, "Si176–C181": 2.72}}, {"eV_higher": 3.53, "net_spin_moment_mu_B": 0, "new_bonds_angstrom": {"Si166–C281": 1.87, "Si175–O261": 2.15, "Si194–C281": 1.85, "O261–C281": 1.25}, "broken_bonds_angstrom": {"Si166–O261": 2.69, "Si194–O261": 2.73}}]}}, {"charge": "−1", "formation_energy_eV": {"HSE06": 4.81, "HISS": 5.15, "r²SCAN": 4.08}, "in_HSE06": {"net_spin_moment_mu_B": 1, "atoms": [{"atom": "C281", "bonds_angstrom": {"H182": 1.08, "C181": 1.421, "Si175": 1.831}, "bond_angles_degrees": [95.0, 125.5, 130.9], "iao_charge": -0.45}, {"atom": "Si175", "bonds_angstrom": {"C281": 1.831, "C157": 1.886, "C160": 1.904, "C159": 1.923}, "bond_angles_degrees": [99.0, 103.5, 105.0, 107.8, 109.8, 130.8], "iao_charge": 1.03, "iao_charge_in_the_clean_stack": 1.03}, {"atom": "C181", "bonds_angstrom": {"C281": 1.421, "Si176": 1.884, "Si170": 1.888}, "bond_angles_degrees": [87.2, 115.5, 117.5], "iao_charge": -0.71, "iao_charge_in_the_clean_stack": -0.82}, {"atom": "H182", "bonds_angstrom": {"C281": 1.08}, "iao_charge": 0.15, "iao_charge_in_the_clean_stack": 0.21}], "new_bonds_angstrom": {"Si175–C281": 1.83, "C181–C281": 1.42, "H182–C281": 1.08}, "broken_bonds_angstrom": {"Si175–C181": 2.41, "C181–H182": 2.23}, "largest_move_of_a_host_atom_angstrom": {"within 5 Å": 1.52, "beyond": 0.11}, "hirshfeld_spins": {"C281": 0.48, "Si170": 0.09}, "hyperfine_couplings_MHz": [{"atom": "Si176", "isotope": "Si-29", "isotropic": -193.3, "principal_values": [-211.6, -184.9, -183.4]}, {"atom": "C281", "isotope": "C-13", "isotropic": 96.9, "principal_values": [39.2, 40.8, 210.6]}, {"atom": "Si170", "isotope": "Si-29", "isotropic": -142.5, "principal_values": [-159.8, -134.8, -133.1]}, {"atom": "H182", "isotope": "H-1", "isotropic": -42.8, "principal_values": [-70.9, -43.1, -14.5]}], "localised_orbitals": [{"eV": 1.56, "spin": "up", "filling": 1.0, "share_on_the_near_atoms": 0.86, "largest_shares": {"C281": 0.29, "C181": 0.23, "Si176": 0.1, "Si170": 0.06}}, {"eV": 2.07, "spin": "down", "filling": 1.0, "share_on_the_near_atoms": 0.83, "largest_shares": {"C181": 0.42, "C281": 0.11}}, {"eV": 2.41, "spin": "up", "filling": 1.0, "share_on_the_near_atoms": 0.81, "largest_shares": {"C181": 0.32, "C281": 0.18, "Si170": 0.08, "Si175": 0.06}}], "included_correction_for_periodic_images_eV": 0.12, "near_atoms_angstrom": {"C281": [0.33, 0.12, 0.09], "C181": [-0.69, 1.03, -0.33], "H182": [0.93, 0.22, 0.98], "Si175": [0.77, -0.41, -1.61], "Si170": [-1.94, 0.42, -1.6], "C157": [-0.88, -0.95, -2.35], "O278": [-1.21, -2.51, -0.1], "O277": [0.32, -1.9, 2.02], "Si176": [-0.15, 2.31, -1.6], "C160": [1.27, 1.28, -2.33], "Si203": [-0.07, -3.01, 0.93], "O271": [2.69, 1.97, 0.01], "Si169": [-1.29, -2.63, -1.72], "C159": [2.04, -1.71, -2.23], "O275": [-0.6, 0.16, 3.46], "O221": [1.28, -3.38, 0.09], "C158": [-1.8, 2.07, -2.43]}}, "change of HSE06's formation energy in a cell of twice the area, eV": -0.03, "higher_forms_without_the_electronic_search": {"r²SCAN": [{"eV_higher": 0.11, "net_spin_moment_mu_B": 1, "new_bonds_angstrom": {"Si175–C281": 1.84, "C181–C281": 1.42, "H182–C281": 1.08}, "broken_bonds_angstrom": {"Si175–C181": 2.42, "C181–H182": 2.23}}, {"eV_higher": 0.26, "net_spin_moment_mu_B": 1, "new_bonds_angstrom": {"Si175–C281": 1.94, "C181–C281": 1.34, "H182–C281": 1.09}, "broken_bonds_angstrom": {"Si175–C181": 2.8, "Si176–C181": 3.0, "C181–H182": 2.14}}, {"eV_higher": 0.29, "net_spin_moment_mu_B": 1, "new_bonds_angstrom": {"Si175–C281": 1.85, "C181–C281": 1.35}, "broken_bonds_angstrom": {"Si175–C181": 2.64, "Si176–C181": 2.96}}, {"eV_higher": 0.62, "net_spin_moment_mu_B": 1, "new_bonds_angstrom": {"Si175–C281": 1.91, "C181–C281": 1.36, "Si203–C281": 2.02}, "broken_bonds_angstrom": {"Si175–C181": 2.69, "Si176–C181": 3.36}}, {"eV_higher": 0.79, "net_spin_moment_mu_B": 1, "new_bonds_angstrom": {"Si175–C281": 1.83, "C181–C281": 1.46, "Si203–C281": 2.12}, "broken_bonds_angstrom": {"Si175–C181": 2.53}}, {"eV_higher": 2.24, "net_spin_moment_mu_B": 1, "new_bonds_angstrom": {"Si166–C281": 1.83, "Si175–O261": 1.78, "Si194–C281": 1.8, "O261–C281": 1.37}, "broken_bonds_angstrom": {"Si166–O261": 2.68, "Si194–O261": 2.79}}]}}, {"charge": "−2", "formation_energy_eV": {"HSE06": 8.66, "HISS": 9.63, "r²SCAN": 7.42}, "in_HSE06": {"net_spin_moment_mu_B": 0, "atoms": [{"atom": "C281", "bonds_angstrom": {"H182": 1.075, "C181": 1.412, "Si175": 1.771}, "bond_angles_degrees": [90.2, 129.0, 139.2], "iao_charge": -0.68}, {"atom": "C181", "bonds_angstrom": {"C281": 1.412, "Si176": 1.885, "Si170": 1.913}, "bond_angles_degrees": [86.6, 119.9, 120.7], "iao_charge": -0.67, "iao_charge_in_the_clean_stack": -0.82}, {"atom": "H182", "bonds_angstrom": {"C281": 1.075}, "iao_charge": 0.14, "iao_charge_in_the_clean_stack": 0.21}], "new_bonds_angstrom": {"Si175–C281": 1.77, "C181–C281": 1.41, "H182–C281": 1.08}, "broken_bonds_angstrom": {"C181–H182": 2.25}, "largest_move_of_a_host_atom_angstrom": {"within 5 Å": 1.62, "beyond": 0.1}, "localised_orbitals": [{"eV": 2.91, "spin": "both", "filling": 1.0, "share_on_the_near_atoms": 0.81, "largest_shares": {"C181": 0.39, "C281": 0.1, "Si176": 0.07, "Si175": 0.07}}, {"eV": 3.59, "spin": "both", "filling": 1.0, "share_on_the_near_atoms": 0.78, "largest_shares": {"C281": 0.33, "Si170": 0.12, "C181": 0.07, "Si176": 0.06}}], "included_correction_for_periodic_images_eV": 0.46, "near_atoms_angstrom": {"C281": [0.45, 0.1, 0.13], "C181": [-0.55, 1.0, -0.31], "H182": [0.9, 0.0, 1.1], "Si175": [0.78, -0.36, -1.55], "Si170": [-1.92, 0.42, -1.51], "C157": [-0.87, -0.94, -2.32], "Si176": [-0.13, 2.31, -1.6], "O278": [-1.24, -2.55, -0.08], "O277": [0.35, -1.98, 2.07], "C160": [1.28, 1.31, -2.35], "Si203": [-0.07, -3.01, 0.92], "Si169": [-1.29, -2.61, -1.71], "O271": [2.77, 2.03, -0.01], "C159": [2.05, -1.7, -2.23], "O275": [-0.61, 0.14, 3.45], "O221": [1.28, -3.4, 0.08], "C158": [-1.79, 2.06, -2.4]}}, "change of HSE06's formation energy in a cell of twice the area, eV": -0.07, "higher_forms_without_the_electronic_search": {"r²SCAN": [{"eV_higher": 0.14, "net_spin_moment_mu_B": 0, "new_bonds_angstrom": {"Si175–C281": 1.86, "C181–C281": 1.34}, "broken_bonds_angstrom": {"Si170–C181": 3.05, "Si175–C181": 2.67}}, {"eV_higher": 0.19, "net_spin_moment_mu_B": 0, "new_bonds_angstrom": {"Si175–C281": 1.98, "C181–C281": 1.34, "H182–C281": 1.08}, "broken_bonds_angstrom": {"Si170–C181": 3.09, "Si175–C181": 2.84, "C181–H182": 2.13}}, {"eV_higher": 0.22, "net_spin_moment_mu_B": 0, "new_bonds_angstrom": {"Si175–C281": 1.91, "C181–C281": 1.36, "Si203–C281": 1.99}, "broken_bonds_angstrom": {"Si175–C181": 2.68, "Si176–C181": 3.26}}, {"eV_higher": 2.14, "net_spin_moment_mu_B": 0, "new_bonds_angstrom": {"Si166–C281": 1.78, "Si175–O261": 1.7, "Si194–C281": 1.76, "O261–C281": 1.47}, "broken_bonds_angstrom": {"Si166–O261": 2.66, "Si194–O261": 2.78}}]}}], "to_add_to_HSE06's_formation_energies_eV": {"with C from 4H-SiC that is in equilibrium with the element Si": 0.55}, "charges_tried_and_not_held": {"r²SCAN": {"+4": "a hole lay in the stack's own filled states, wholly or in part", "+3": "a hole lay in the stack's own filled states, wholly or in part"}}, "agreement_of_the_functionals": {"formation_energies_of_one_sign": "3 of 5"}, "run_times": ["r²SCAN relaxation in our DFT code, 50 runs (280 to 281 atoms): 40 to 911 s each on 16 vCPUs (AMD EPYC, AMD EPYC 9755, Intel Xeon, Intel Xeon 6975P-C, Intel Xeon Platinum 8488C).", "search of the defect's forms with the learned potential PET-MAD, 2 runs (281 atoms): 425 to 972 s each on 16 vCPUs (AMD EPYC, Intel Xeon).", "r²SCAN single point with a search for lower states in our DFT code, 6 runs (280 to 281 atoms): 90 to 457 s each on 16 vCPUs (AMD EPYC, Intel Xeon).", "r²SCAN rough single points on the proposed forms in our DFT code, 6 runs (281 atoms): 62 to 294 s each on 16 vCPUs (AMD EPYC, Intel Xeon).", "relaxations with a learned potential, and not DFT, 10 runs (281 atoms): 8 to 18 s each on one shared H100.", "HSE06 relaxation in our DFT code, 10 runs (280 to 281 atoms): 263 to 1,457 s each on 16 vCPUs (AMD EPYC, AMD EPYC 9755, Intel Xeon).", "HSE06 single point with a search for lower states in our DFT code (280 atoms): 31 s on one H200.", "HSE06 single point with a search for lower states in our DFT code, 10 runs (281 atoms): 536 to 2,933 s each on 32 vCPUs (AMD EPYC, Intel Xeon).", "r²SCAN single point with a search for lower states in our DFT code (281 atoms): 14 s on one H100.", "HSE06 single point with a search for lower states in our DFT code, 2 runs (281 atoms): 31 to 34 s each on one H100.", "HISS single point with a search for lower states in our DFT code (281 atoms): 48 s on one H100.", "HISS single point with a search for lower states in our DFT code (280 atoms): 70 s on one H200.", "HISS single point with a search for lower states in our DFT code, 4 runs (281 atoms): 540 to 1,762 s each on 32 vCPUs (AMD EPYC, Intel Xeon).", "TASK single point with a search for lower states in our DFT code (281 atoms): 14 s on one H100.", "TASK single point with a search for lower states in our DFT code, 5 runs (280 to 281 atoms): 89 to 996 s each on 16 vCPUs (AMD EPYC, Intel Xeon).", "HSE06 relaxation in our DFT code (560 atoms): 70 s on one H200.", "HSE06 relaxation in our DFT code, 5 runs (561 atoms): 32 to 87 s each on one H100."]}